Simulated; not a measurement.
{"formula": "KBiMgF6", "space_group": "P-31c", "property": "orbital make-up of the electronic states", "method": {"name": "r²SCAN, with Löwdin's projections of the states", "program": "our DFT code", "known_error": "In our tests on 61 crystals, our DFT code and VASP agreed within 0.05 eV on a centre and 1 point on a share nine times in ten, but another choice of orbitals often changes a share by 10 to 60% of itself, and typically moves a centre by 0.1 eV, or by 0.3 for an early metal's d and 0.7 for a metal's p."}, "notes": ["Our DFT code projects the states on free atoms' orbitals, made orthogonal by Löwdin's method, and our own script averages over energy, so counts and shares are approximate.", "A shell's centre is the mean energy of the middle 80% of its filled states, over all its element's atoms, and its marks are the means around their 10% and 90% points. Its count includes its share of the bonds, so a formally empty shell has one too.", "What a shell has below the lowest energy that is counted, as in the 2s bands of N, O and F, is left out, so its count can be short.", "Energies are from the valence-band top, and states are counted down to −12 eV, or −17 for K 3p and Bi 6s. A shell may have gaps between its marks, so its centre is a mean and needn't be a level. Weight in a distant band can pull a mark far out, and the centre too.", "The shares of the highest filled and the lowest empty state are means over any states that are degenerate with them. Those within 0.3 eV can differ, since a flatter band nearby can outweigh that state.", "The rest of the states lies in shells that aren't named, such as most elements' outer s, or in no orbital, as between the atoms. Most metals' empty p shells aren't projected on, so their neighbours' counts and shares take in part of that weight.", "These states are calculated without spin–orbit coupling, which would split Bi 6p.", "The remaining notes are on the crystal's structure and ground state.", "Without spin–orbit coupling, the gap in r²SCAN of a compound of Pb, Bi or Po can be far wider than the real one, as it is in PbTe and Bi₂Te₃.", "With spin–orbit coupling a gap in r²SCAN is usually too narrow, so it needn't be nearer the real one than the gap without."], "values": {"filled_shells": {"K 3p": {"electrons_per_atom": 6.0, "centre_eV": -10.25, "lower_mark_eV": -10.3, "upper_mark_eV": -10.2}, "Bi 6s": {"electrons_per_atom": 1.9, "centre_eV": -7.05, "lower_mark_eV": -8.8, "upper_mark_eV": -0.1}, "Bi 6p": {"electrons_per_atom": 0.9, "centre_eV": -3.81, "lower_mark_eV": -4.0, "upper_mark_eV": -3.1}, "F 2p": {"electrons_per_atom": 5.7, "centre_eV": -2.5, "lower_mark_eV": -3.8, "upper_mark_eV": -1.6}}, "shares_within_0.3_eV_of_the_valence_band_top_percent": {"F 2p": 74, "Bi 6s": 24, "the rest": 3}, "shares_within_0.3_eV_of_the_conduction_band_bottom_percent": {"Bi 6p": 70, "F 2p": 14, "the rest": 15}, "shares_of_the_highest_filled_state_percent": {"F 2p": 74, "Bi 6s": 25, "the rest": 1}, "shares_of_the_lowest_empty_state_percent": {"Bi 6p": 67, "F 2p": 14, "the rest": 19}}, "structure": {"cell": {"a": 5.787, "c": 10.696}, "sites": [["K", "2b", 0, 0, 0], ["Bi", "2c", "1/3", "2/3", 0.25], ["Mg", "2d", "2/3", "1/3", 0.25], ["F", "12i", 0.0348, 0.3903, 0.6466]], "relaxed_in": "r²SCAN", "starting_structure": "a calculated one from the Alexandria database"}, "ground_state": {"method": "r²SCAN", "program": "our DFT code", "energy_above_hull_meV_per_atom": 101, "magnetic_order": "none"}, "notes_on_the_results": {"notes": ["The highest energy at which K 3p holds most of the states is −10.22 eV, and the next band begins 1.45 eV above that."]}, "run_times": {"this_property": ["Our DFT code, r²SCAN single point with density of states (18 atoms, 75 k-points, 726-point k-mesh for the density of states): 23 s on 16 vCPUs (Intel Xeon)."]}}